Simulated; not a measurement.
{"formula": "C10H10N2S6Zn", "space_group": "C2/c", "property": "point defect", "of": {"defect": "C vacancy", "site_is_one_of": [["C", "8f", 0.0464, 0.2776, 0.5223], ["C", "8f", 0.0541, 0.2614, 0.0563], ["C", "8f", 0.064, 0.1592, 0.132], ["C", "8f", 0.1175, 0.0922, 0.4432], ["C", "8f", 0.1335, 0.1907, 0.5221]]}, "method": {"name": "DD-RSH-CAM supercell at one k-point, with the atoms held where r²SCAN+rVV10 left them after a search in PBEsol, and corrected for its size", "program": "VASP 6.6.1, with our DFT code for the band gap and the permittivities, and pydefect 0.10.1 for the correction"}, "notes": ["The exact exchange is cut off at 7.2 Å, the radius of a sphere of the supercell's volume, but the nearest images lie only 8.9 Å apart. A bond's or an ion's electrons spread over an Å or two, so they partly exchange with their own copies, which lowers the valence band, and can put a level in DD-RSH-CAM too high in the gap by perhaps 0.2 eV.", "The remaining notes are on the crystal's structure and ground state.", "In a crystal of molecules, the gap in r²SCAN+rVV10 was typically 35 to 45% narrower than by G₀W₀ in our tests."], "caution": "Some of these results are doubtful; see the notes after them.", "values": {"stable_charges": null, "transition_levels": null}, "structure": {"cell": {"a": 13.258, "b": 8.854, "c": 14.413, "beta": 112.42}, "sites": [["N", "8f", 0.0204, 0.0766, 0.3672], ["H", "8f", 0.0563, 0.3547, 0.5836], ["H", "8f", 0.1248, 0.3258, 0.0598], ["H", "8f", 0.1416, 0.1428, 0.1941], ["H", "8f", 0.1827, 0.0216, 0.4393], ["H", "8f", 0.2128, 0.1973, 0.5829], ["Zn", "4e", 0, 0.9321, 0.25], ["C", "8f", 0.0464, 0.2776, 0.5223], ["C", "8f", 0.0541, 0.2614, 0.0563], ["C", "8f", 0.064, 0.1592, 0.132], ["C", "8f", 0.1175, 0.0922, 0.4432], ["C", "8f", 0.1335, 0.1907, 0.5221], ["S", "8f", 0.0841, 0.4581, 0.2666], ["S", "8f", 0.1554, 0.3719, 0.8667], ["S", "8f", 0.1632, 0.1862, 0.784]], "relaxed_in": "r²SCAN+rVV10", "starting_structure": "a measured one from the Crystallography Open Database"}, "ground_state": {"method": "r²SCAN+rVV10", "program": "our DFT code", "energy_above_hull_meV_per_atom": 187, "magnetic_order": "none"}, "notes_on_the_results": {"notes": ["Charges from +2 to −2 were calculated, in a supercell of 116 atoms whose images lie 8.9 Å apart. There, at one mean-value k-point, away from Γ, VASP relaxed twelve defect structures with PBEsol, and then, with r²SCAN+rVV10, the best at each charge that the defect held. A relaxation stops, often at its first step in the second functional, once it is predicted to gain under 4 meV more in the first or 8 meV in the second, and that gain is counted. One that runs out of steps may have up to 50 meV left. The size correction (after Kumagai and Oba) uses a static permittivity of 3.4 to 4.1 by axis. Of the five sites that C has, only three were calculated.", "VASP then ran DD-RSH-CAM on three of the defect's structures and on the perfect cell, with the atoms held. Those are the states that were stable in r²SCAN or might become so, and the hybrid hasn't tested any other charge. The valence-band top is the perfect cell's highest level, moved by r²SCAN's step from its k-point to the true top, and the gap of 4.8 eV is DD-RSH-CAM's by our DFT code. DD-RSH-CAM's share of exact exchange falls from 100% at short range to 30% at long range, which is the inverse of the crystal's electronic permittivity, and is half way between at 0.4 Å.", "Its levels in DD-RSH-CAM aren't settled, since the exact exchange reaches too far for a supercell of this shape.", "Counting from the valence-band top, the study from r²SCAN+rVV10's energies, in HSE06's gap of 3.3 eV, has (0/−2) at 2.92 eV. That puts (0/−2) 0.38 eV below HSE06's conduction-band bottom. Not all of that study's levels are settled.", "These further numbers aren't settled. By DD-RSH-CAM's own states, at 0, −1 and −2, (0/−2) lies 0.78 eV below the conduction-band bottom.", "The remaining notes are on the crystal's structure and ground state.", "Its volume ends 5% smaller than in the measured structure from which it began. The calculation leaves out thermal and zero-point expansion."], "on_the_method": {"known_error": "This sort of defect wasn't checked systematically, but donors' levels deeper than 0.1 eV were 0.4 eV from measured ones on average, and anion vacancies' 0.2 eV."}}, "run_times": {"this_property": ["Our DFT code, r²SCAN DFPT permittivity and Born charges with their ground state (58 atoms, 24 k-points, further k-points of its own for the field's response): 81 s on 16 vCPUs (Intel Xeon).", "Our DFT code, RPA@r²SCAN dielectric matrix at one q-point with its ground state (58 atoms, 1 k-point, 3,262 empty bands, 100 eV screening cutoff): 3.2 min on 16 vCPUs (Intel Xeon).", "Our DFT code, DD-RSH-CAM single point (58 atoms, 15 k-points): 4.4 min on 32 vCPUs (Intel Xeon).", "Our DFT code, DD-RSH-CAM's screened stand-in single point with band energies (58 atoms, 15 k-points, bands at 2 k-points): 4.8 min on 32 vCPUs (Intel Xeon).", "Our DFT code, r²SCAN single point, 2 runs (58 atoms): 8 s (15 k-points) and 11 s (63 k-points) on 16 vCPUs (AMD EPYC).", "Our DFT code, r²SCAN single point with band energies, 3 runs (58 atoms): from 9 s (30 k-points, bands at 4 k-points) to 18 s (15 k-points, bands at 53 k-points) on 16 vCPUs (AMD EPYC), summing to 41 s.", "Our DFT code, HSE06 single point with band energies (58 atoms, 15 k-points, bands at 2 k-points): 6.5 min on 32 vCPUs (Intel Xeon).", "Our DFT code, r²SCAN DFPT Γ-point phonons, permittivity and Born charges with their ground state (58 atoms, 24 k-points, further k-points of its own for the field's response): 3.2 min on 16 vCPUs (AMD EPYC).", "pydefect, finite-size charge corrections, 15 runs: 2 to 4 s each on 4 vCPUs, summing to 42 s.", "Its runs, timed or not, include those on the perfect crystal, and the semilocal search for the defect's structures."]}}